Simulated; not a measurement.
{"formula": "Y4Co2InGe4", "space_group": "C2/m", "property": "surface energy and work function", "of": {"face": "(1 0 0)", "terminations": ["In, with Ge at 0.99 Å beneath it as cut", "Ge, with Y at 0.35 Å beneath it as cut"]}, "method": {"name": "r²SCAN on a slab", "program": "dft", "known_error": "In our r²SCAN tests on four faces of Fe and Ni, work functions were 0.25 to 1.0 eV too low, and Fe's mean surface energy matched measurement; other magnets' are untested."}, "notes": ["The slab was started in the crystal's magnetic order, and no other was tried at the face.", "The surface stress is rough: in our test on one face of a metal, it went from 0.8 to 1.9 N/m with the mesh and the thickness.", "The moments are sizes, for each element's outermost atoms, however deep those lie. Each is within a sphere whose radius is about 0.4 of its atom's shortest bond, so a change in that bond at the face changes the value by that alone.", "The slab's two sides differ, so its energy and stress are their means, and any pair of numbers is in the order of the terminations.", "The slab is bare and stoichiometric. A learned potential (PET-OMat) chose its cut and starting positions, from which r²SCAN relaxed it, with its middle held. A reconstruction may have been missed, and no other thickness was tried.", "The remaining notes are on the crystal's structure and ground state.", "r²SCAN can give a metal moments that are too large, or that the real one lacks, and can choose the wrong order."], "values": {"mean_surface_energy_J_per_m2": 1.2, "work_function_eV": [4.2, 3.62], "mean_tensile_surface_stress_averaged_over_directions_N_per_m": 0.4, "outer_atoms_move_out_from_slab_middle_A": [{"In": -0.1}, {"Ge": -0.08}], "moment_within_spheres_of_topmost_atoms_μB": [{"Co": 1.44}, {"Co": 1.5}], "their_moment_within_spheres_in_the_crystal_μB": [{"Co": 1.27}, {"Co": 1.27}]}, "structure": {"cell": {"a": 15.409, "b": 4.237, "c": 7.06, "beta": 108.38}, "sites": [["Y", "4i", 0.3468, 0, 0.0575], ["Y", "4i", 0.4079, 0, 0.6087], ["Co", "4i", 0.2196, 0, 0.6302], ["In", "2a", 0, 0, 0], ["Ge", "4i", 0.0679, 0, 0.6588], ["Ge", "4i", 0.2062, 0, 0.2704]], "relaxed_in": "r²SCAN", "starting_structure": "a calculated one from the Open Quantum Materials Database", "slab": {"atoms": 22, "thickness_A": 14.6, "surface_cell": {"a": 4.24, "b": 7.06, "gamma": 90.0}}}, "ground_state": {"method": "r²SCAN", "program": "dft", "energy_above_hull_meV_per_atom": 0, "magnetic_order": "antiferromagnetic"}, "notes_on_the_results": {"notes": ["The cut breaks 13.4 Y–Ge (3.19 Å), 13.4 Y–In (3.29 to 3.41 Å), 10.0 Y–Y (3.63 to 3.77 Å), 6.7 In–Ge (2.91 to 3.15 Å) and 3.3 Ge–Ge (2.54 Å) bonds per nm², for the two new faces together.", "Another cut of this face gives 1.19 J/m²."]}, "run_times": {"this_property": ["The learned potential PET-OMat, first guess at the structure, which DFT may not use (22 atoms): 5 s on 4 vCPUs (AMD EPYC).", "The learned potential PET-OMat, screening and relaxations of candidate slabs, 4 runs: from 9 s (at most 104 atoms) to 5.7 min (at most 96 atoms, 14 faces) on 16 vCPUs, summing to 7.0 min.", "r²SCAN relaxation in a fixed cell, 4 runs (spin-polarised, cell with vacuum): from 2.8 min (22 atoms, 54 k-points, 5 steps) to 7.1 min (66 atoms, 18 k-points, 6 steps) on 16 vCPUs (Intel Xeon), summing to 21 min.", "r²SCAN single point, 8 runs (spin-polarised): from 83 s (44 atoms, 260 k-points) to 9.3 min (66 atoms, 32 k-points, cell with vacuum) on 16 vCPUs, summing to 35 min.", "Together these used 17 vCPU-hours.", "These runs were for 4 cuts of its faces together."]}}